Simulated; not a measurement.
{"formula": "MgZrAl2", "space_group": "P4/mmm", "property": "plasma frequency and Fermi velocity", "method": {"name": "r²SCAN", "program": "The DFT code and BoltzTraP2 26.3.1", "known_error": "In our tests on 28 metals, its plasma frequencies missed the measured ones by 13% in the median and were mostly too high, most of all in the magnets Fe and FeSn, at 1.7 and 2.6 times the measured."}, "notes": ["BoltzTraP2 interpolated the bands from 252 irreducible k-points. The sums over the Fermi surface are at 300 K, without spin–orbit coupling. The plasma frequency is Drude's, unscreened. All electrons are taken to have one mean free path λ, which isn't calculated. Correlations that make electrons heavier are left out."], "structure": {"cell": {"a": 4.223, "c": 4.105}, "sites": [["Mg", "1a", 0, 0, 0], ["Zr", "1c", 0.5, 0.5, 0], ["Al", "2e", 0, 0.5, 0.5]], "relaxed_in": "r²SCAN", "starting_structure": "a calculated one, made by putting other elements into a structure from the Materials Project or the Crystallography Open Database and relaxing it with the learned potential PET-OMat"}, "values": {"plasma_frequency_eV": 5.0, "rms_fermi_velocity_1e5_m_per_s": 8.18, "resistivity_times_mean_free_path_1e-16_ohm_m2": 17.1, "lowest_plasma_frequency_eV": 4.87, "highest_plasma_frequency_eV": 5.26, "resistivity_times_mean_free_path_along_best_axis_1e-16_ohm_m2": 16.4, "resistivity_times_mean_free_path_along_worst_axis_1e-16_ohm_m2": 17.5}, "ground_state": {"method": "r²SCAN", "program": "dft", "energy_above_hull_meV_per_atom": 53, "magnetic_order": "none"}, "notes_on_the_results": {"notes": ["The plasma frequency is 4.87 eV in the ab plane and 5.26 along c, with a root mean square of 5.00. On their own k-mesh, these sums have 0.26 states per eV and atom at the Fermi level.", "The resistivity times λ is 17.5 × 10⁻¹⁶ Ω m² in the ab plane and 16.4 along c, with a harmonic mean of 17.1."]}, "run_times": {"this_property": ["r²SCAN single point with band energies, 3 runs (4 atoms, 588 k-points): from 9 s (bands at 105 k-points) to 11 s (bands at 320 k-points) on 4 vCPUs (AMD EPYC), summing to 30 s.", "BoltzTraP2, band interpolation and Boltzmann transport, 2 runs (4 atoms, 3 bands): 6 s (105 irreducible k-points) and 7 s (252 irreducible k-points) on 4 vCPUs (AMD EPYC).", "Together these used 2.9 vCPU-minutes."]}}